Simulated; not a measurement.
{"material": "amorphous AlN", "defect": "O in place of N", "method": "These results are calculated by density functional theory, in the hybrid HSE06 unless a key names another functional. The film is modelled by 6 periodic cells, with no surface, which were chosen from 12 for a low energy and a wide gap. First the learned potential PET-MAD-S 1.6 quenched them from the melt at about 100 K/ps, with springs to keep hot anions from pairing. r²SCAN then aged each by keeping whichever of over 100 local disturbances lowered it, and r²SCAN+rVV10 relaxed it to zero stress. Plain r²SCAN then relaxed its atoms once more. Each site is a random N atom of a cell. The film only relaxes about the defect, and isn't melted or annealed with it, so an impurity that was there during growth may be bonded otherwise. Our plane-wave PAW DFT code relaxed each charge at fixed volume and spin, first in r²SCAN (500 eV) from distorted starts and from the neighbouring charges' structures, and then in HSE06 (450 eV) from the best of those, at the k-point (¼, ¼, ¼), with Γ too for the band edges. Spin–orbit coupling and zero-point motion are left out. Charged cells have Kumagai and Oba's correction, and vertical levels that of Gake et al., both in our own code, with the film's dielectric constants from perturbation theory in r²SCAN, at Γ in one to three of its cells.", "known_error": "In our tests, mostly on vacancies, H and main-group guests in oxides and nitrides, a site's thermodynamic level in HSE06 moved by 0.05 eV in VASP at the same structures (root mean square), by 0.2 in a cell four times as large, and by 0.2 with 60% more starts, which moved a mean of six sites by 0.1. Most hardly moved, and a few by 1 eV or more. Those starts moved HSE06's vertical levels by 0.4 eV, and formation energies in both HSE06 and r²SCAN by 0.2, apart from two sites in Si₃N₄. Where we compared them, HSE06's gaps of such cells lay from about 1.5 eV under measured ones (SiO₂ and AlN) to about 1 over (Nb₂O₅), so whether a level near an edge is in a real film's gap isn't settled.", "check_against_measurements": "We found no measured level of an identified defect in an amorphous nitride. In HSE06, eleven vertical levels in amorphous oxides were 0.9 eV from measured absorption, photoemission and detrapping energies (root mean square), which misses our bar of 0.6, though an absorption also has the attraction that these leave out. The error in a change was 1.2 eV, against 2.1 for predicting none. HSE06's thermodynamic levels in two silicate glasses failed against redox potentials in melts: under 80% of pairs were in order, and changes were worse than predicting none. A melt compensates each charge and these cells don't, and the errors follow the defect's charge, by about 1 eV for each unit.", "warnings": [], "definitions": "A level is the Fermi level at which two relaxed charges are equal in energy, whatever barrier lies between them. A vertical level keeps the atoms of its first charge, and has no attraction between electron and hole. Each method's edges are its own highest filled and lowest empty levels of the same cell with nothing added. They can be tail states, and they and the film's own traps can lie on the miscoordinated atoms that a fast quench leaves. U is the level at which a charge gains an electron less that at which it loses one. It is given only at sites where every carrier is on or beside the defect, so its mean needn't be the difference of the mean levels. A carrier counts as spread if under about half of it lies in a sphere of 15 atoms' volume. So small a cell can't hold a shallow, hydrogen-like state. A state with no unpaired electron is spin-restricted. Each method has its own state of each charge, which is the lowest that it found, except that one with a spread carrier has to be 0.7 eV lower to count, and one with a carrier trapped elsewhere 0.5 eV. Charges that weren't tried can be lower, as the film itself can trap further carriers. A bond is any contact within 0.45 Å of the covalent radii's sum that no third atom bridges at over 80°. Formation energies have the Fermi level at the method's own valence edge, and exchange atoms with O₂ molecules and N₂ molecules. They leave out what the glass itself gained, where undoing the defect shows a gain. An atom's spin or share is that in its Voronoi cell.", "charges_tried": ["+1", "0", "−1"], "site": "2 of 6", "place_angstrom": [7.02, 9.94, 4.32], "bonds_of_the_N_that_was_there_in_r2scan": "Al at 1.80, Al at 1.82, Al at 1.84 Å", "the_host_cells_atoms_by_number_of_bonds_in_r2scan": {"Al": {"4": 53, "5": 1}, "N": {"3": 3, "4": 47, "5": 4}}, "structure_before_relaxing_made_from_the_r2scan_host": {"lattice_angstrom": [[10.742, 0.172, 0.075], [0.171, 10.471, 0.019], [0.075, 0.019, 10.5]], "positions_angstrom": {"Al1": [9.69, 9.72, 7.01], "Al2": [7.96, 9.55, 8.85], "Al3": [1.44, 8.72, 1.85], "Al4": [10.16, 3.33, 4.6], "Al5": [1.28, 1.57, 2.38], "Al6": [2.78, 4.2, 3.59], "Al7": [6.83, 9.28, 5.99], "Al8": [10.4, 0.65, 5.07], "Al9": [3.72, 4.51, 6.25], "Al10": [6.94, 7.58, 0.32], "Al11": [4.84, 2.05, 5.24], "Al12": [8.0, 5.12, 9.97], "Al13": [9.15, 7.67, 5.15], "Al14": [3.3, 7.26, 6.69], "Al15": [6.4, 3.87, 7.47], "Al16": [8.23, 5.8, 2.76], "Al17": [6.17, 9.57, 2.76], "Al18": [10.28, 2.61, 10.4], "Al19": [5.05, 0.64, 0.09], "Al20": [1.23, 2.84, 7.43], "Al21": [0.98, 8.17, 5.29], "Al22": [10.29, 7.04, 7.98], "Al23": [7.89, 0.33, 0.85], "Al24": [9.66, 4.16, 7.92], "Al25": [7.35, 6.65, 7.87], "Al26": [6.03, 6.6, 5.17], "Al27": [0.75, 3.98, 2.06], "Al28": [9.0, 8.18, 1.91], "Al29": [2.38, 1.64, 5.2], "Al30": [8.74, 3.0, 1.98], "Al31": [2.7, 0.1, 10.37], "Al32": [10.61, 9.78, 9.91], "Al33": [7.98, 2.14, 9.49], "Al34": [5.94, 2.25, 2.35], "Al35": [1.61, 10.34, 7.5], "Al36": [5.25, 5.43, 2.08], "Al37": [3.67, 3.27, 0.72], "Al38": [10.5, 6.81, 0.25], "Al39": [5.08, 8.67, 8.66], "Al40": [6.81, 4.18, 4.36], "Al41": [0.39, 6.34, 3.15], "Al42": [6.09, 0.75, 7.74], "Al43": [3.8, 10.45, 2.84], "Al44": [4.26, 8.19, 0.99], "Al45": [1.86, 4.78, 9.13], "Al46": [0.87, 5.23, 5.67], "Al47": [8.82, 1.64, 6.78], "Al48": [7.56, 1.15, 4.05], "Al49": [3.49, 7.35, 3.75], "Al50": [4.03, 9.53, 5.79], "Al51": [2.53, 5.95, 1.22], "Al52": [3.65, 2.29, 8.17], "Al53": [4.74, 5.85, 9.6], "Al54": [2.29, 7.85, 9.4], "N55": [0.79, 4.61, 3.87], "N56": [3.53, 5.72, 2.81], "N57": [0.39, 3.41, 9.02], "N58": [9.34, 7.14, 3.39], "N59": [7.48, 7.48, 6.11], "N60": [5.32, 9.75, 7.14], "N61": [4.55, 7.74, 5.32], "N62": [1.57, 7.81, 3.53], "N63": [0.93, 6.51, 9.1], "N64": [2.83, 3.93, 7.79], "N65": [2.39, 3.09, 2.1], "N66": [3.68, 1.76, 9.99], "N67": [10.7, 3.88, 6.39], "N68": [8.13, 2.98, 7.82], "N69": [7.93, 10.48, 7.16], "N70": [1.64, 9.71, 9.27], "N71": [3.88, 7.24, 8.48], "N72": [10.51, 8.65, 0.97], "N73": [5.34, 3.69, 1.46], "N74": [2.52, 7.71, 0.72], "N75": [2.37, 1.4, 7.1], "N76": [3.26, 4.91, 10.36], "N77": [5.11, 0.66, 1.93], "N78": [10.51, 0.79, 7.04], "N79": [9.68, 8.77, 8.57], "N80": [5.3, 2.29, 7.2], "N81": [2.29, 8.91, 6.43], "N82": [6.5, 5.85, 3.45], "N83": [5.84, 4.86, 5.97], "N84": [10.11, 9.33, 5.25], "N85": [6.37, 5.2, 8.84], "N86": [0.86, 1.57, 4.19], "N87": [4.47, 8.69, 2.73], "N88": [8.46, 3.47, 0.13], "N89": [6.22, 2.47, 4.19], "N90": [2.58, 5.88, 5.79], "N91": [8.96, 5.8, 8.41], "N92": [6.87, 8.1, 9.02], "N93": [9.37, 0.86, 10.11], "N94": [3.4, 3.2, 4.99], "N95": [10.62, 6.93, 6.13], "N96": [10.56, 2.64, 1.69], "N97": [3.75, 0.51, 4.64], "N98": [8.46, 6.46, 0.81], "N99": [8.97, 1.82, 4.99], "N100": [5.36, 6.72, 0.66], "N101": [0.66, 5.66, 1.41], "N102": [6.74, 0.72, 9.64], "N103": [7.73, 1.5, 2.19], "N104": [7.48, 9.09, 1.38], "N105": [2.2, 10.48, 1.74], "N106": [8.65, 4.13, 3.47], "N107": [4.48, 9.54, 10.19], "O108": [7.02, 9.94, 4.32]}}, "gap_in_hse06_ev": 3.49, "gap_in_r2scan_ev": 2.74, "levels": [{"charges": "+1/0", "above_valence_edge_in_hse06_ev": 2.9, "below_conduction_edge_in_hse06_ev": 0.59, "above_valence_edge_in_r2scan_ev": 2.22, "notes_on_hse06": ["Here a carrier lies mainly on the film's atoms beyond the defect's first neighbours at charge 0, in a trap that the film has anyway or that the defect made."]}, {"charges": "0/−1", "above_valence_edge_in_hse06_ev": 2.67, "below_conduction_edge_in_hse06_ev": 0.82, "above_valence_edge_in_r2scan_ev": 2.15, "notes_on_hse06": ["Here a carrier lies mainly on the film's atoms beyond the defect's first neighbours at charge 0 and −1, in a trap that the film has anyway or that the defect made."]}, {"charges": "+1/−1", "above_valence_edge_in_hse06_ev": 2.78, "below_conduction_edge_in_hse06_ev": 0.7, "above_valence_edge_in_r2scan_ev": 2.18, "notes_on_hse06": ["Here a carrier lies mainly on the film's atoms beyond the defect's first neighbours at charge −1, in a trap that the film has anyway or that the defect made."]}], "states_in_hse06": [{"charge": "+1", "unpaired_electrons": 0, "lowest_of_the_charges_tried_at_fermi_levels": "below 2.78 eV", "formation_energy_in_hse06_ev": -5.14, "formation_energy_in_r2scan_ev": -4.54, "correction_included_in_hse06_ev": 0.2, "bonds_of_the_added_O": "Al at 1.85, Al at 1.85, Al at 1.87 Å", "unpaired_electrons_tried_in_either_method": [0], "starts": {"HSE06": 1, "r²SCAN": 7}, "largest_force_ev_per_angstrom": 0.007}, {"charge": "0", "unpaired_electrons": 1, "carriers": "some trapped elsewhere in the film", "formation_energy_in_hse06_ev": -2.24, "formation_energy_in_r2scan_ev": -2.32, "bonds_of_the_added_O": "Al at 1.85, Al at 1.86, Al at 1.88 Å", "atoms_with_most_spin": [{"atom": "Al28", "spin": 0.31, "from_the_added_atom_angstrom": 3.4, "bonds": "N at 1.84, N at 1.85, N at 1.90 Å"}, {"atom": "Al23", "spin": 0.24, "from_the_added_atom_angstrom": 3.6, "bonds": "N at 1.78, N at 1.90, N at 1.94 Å"}], "unpaired_electrons_tried_in_either_method": [1], "starts": {"HSE06": 3, "r²SCAN": 17}, "largest_force_ev_per_angstrom": 0.024, "relaxed_positions_of_atoms_that_moved_over_0.15_angstrom": {"Al23": [8.36, 0.25, 1.2], "Al28": [9.2, 8.54, 2.24], "N102": [6.68, 0.71, 9.49]}}, {"charge": "−1", "unpaired_electrons": 0, "carriers": "some trapped elsewhere in the film", "lowest_of_the_charges_tried_at_fermi_levels": "above 2.78 eV", "formation_energy_in_hse06_ev": 0.43, "formation_energy_in_r2scan_ev": -0.17, "correction_included_in_hse06_ev": 0.19, "bonds_of_the_added_O": "Al at 1.85, Al at 1.88, Al at 1.88 Å", "trapped_pairs": [{"what": "a pair of electrons", "mainly_on": [{"atom": "Al28", "share": 0.24, "from_the_added_atom_angstrom": 3.3, "bonds": "N at 1.87, N at 1.90, N at 1.97, Al at 2.35 Å"}, {"atom": "Al23", "share": 0.23, "from_the_added_atom_angstrom": 3.5, "bonds": "N at 1.79, N at 1.95, N at 2.06, Al at 2.35 Å"}]}], "other_minima": [{"uncorrected_energy_over_this_in_hse06_ev": 0.83, "unpaired_electrons": 2}], "unpaired_electrons_tried_in_either_method": [0, 2], "starts": {"HSE06": 2, "r²SCAN": 33}, "largest_force_ev_per_angstrom": 0.02, "relaxed_positions_of_atoms_that_moved_over_0.15_angstrom": {"Al8": [10.33, 0.58, 4.95], "Al10": [7.08, 7.59, 0.41], "Al23": [8.57, 0.3, 1.39], "Al28": [9.3, 8.7, 2.37], "Al38": [10.38, 6.78, 0.34], "N98": [8.45, 6.3, 0.76], "N102": [6.66, 0.72, 9.47]}}]}